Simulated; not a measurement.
{"formula": "Mg2ZnS3", "space_group": "Cc", "property": "elastic stiffness", "method": {"name": "r²SCAN, from the stresses under strains of about 1% with the atoms relaxed, at 0 K", "program": "dft", "known_error": "In our tests of r²SCAN on semiconductors and insulators without moments, the bulk modulus was typically 6% from the measured one (167 crystals), and the shear modulus 4%, mostly too high (57)."}, "notes": ["The constants are the independent ones, in Voigt's notation, with x along a and y in the plane of a and b.", "The first three moduli are a polycrystal's, as Hill's means of Reuss's and Voigt's bounds, and they give the sound speeds and the Debye temperature. The hydrostatic bulk modulus is a single crystal's, in the limit of zero pressure. The minimum conductivity is Cahill's estimate of what vibrations alone would carry in the same solid fully disordered, at high temperature, and isn't the crystal's.", "An elastically stable crystal can still have unstable vibrations.", "The remaining notes are on the crystal's structure and ground state.", "The gap in r²SCAN is typically 20 to 30% too narrow, by our tests."], "values": {"bulk_modulus_GPa": 65.4, "shear_modulus_GPa": 24.6, "young_modulus_GPa": 65.5, "poisson_ratio": 0.33, "elastically_stable": true, "elastic_constants_GPa": {"C11": 106, "C12": 49.0, "C13": 41.0, "C22": 106, "C23": 42.2, "C33": 112, "C44": 22.0, "C55": 21.1, "C66": 28.7, "C15": 10.9, "C25": -10.2, "C35": -0.3, "C46": -10.5}, "density_g_per_cm3": 2.69, "hydrostatic_bulk_modulus_GPa": 65.4, "bulk_modulus_bounds_GPa": [65.4, 65.4], "shear_modulus_bounds_GPa": [22.0, 27.1], "universal_anisotropy_index": 1.2, "bulk_over_shear_modulus": 2.66, "young_moduli_along_x_y_z_GPa": [67.5, 67.2, 90.0], "linear_compressibilities_along_x_y_z_per_TPa": [5.15, 5.01, 5.14], "longitudinal_sound_speed_km_per_s": 6.04, "transverse_sound_speed_km_per_s": 3.02, "mean_sound_speed_km_per_s": 3.39, "debye_temperature_K": 362, "minimum_lattice_thermal_conductivity_W_per_m_K": 0.87}, "structure": {"cell": {"a": 6.821, "b": 11.833, "c": 6.811, "beta": 109.32}, "sites": [["Mg", "4a", 0, 0.0836, 0], ["Mg", "4a", 0.001, 0.2529, 0.5003], ["Zn", "4a", 0.0017, 0.4187, 0.0016], ["S", "4a", 0.3662, 0.4156, 0.1202], ["S", "4a", 0.3795, 0.2439, 0.6211], ["S", "4a", 0.3816, 0.0777, 0.1346]], "relaxed_in": "r²SCAN", "starting_structure": "a calculated one from the Alexandria database"}, "ground_state": {"method": "r²SCAN", "program": "dft", "energy_above_hull_meV_per_atom": 31, "magnetic_order": "none"}, "run_times": {"this_property": ["r²SCAN relaxation in a fixed cell for the elastic constants, 8 runs (12 atoms, 80 k-points, 4 steps): 24 to 73 s each on 4 vCPUs, summing to 5.7 min."]}}